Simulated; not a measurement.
{"formula": "CsSbPoO6", "space_group": "Imma", "property": "orbital make-up of the electronic states", "method": {"name": "r²SCAN, with Löwdin's projections of the states", "program": "our DFT code", "known_error": "In our tests on 61 crystals, our DFT code and VASP agreed within 0.05 eV on a centre and 1 point on a share nine times in ten, but another choice of orbitals often changes a share by 10 to 60% of itself, and typically moves a centre by 0.1 eV, or by 0.3 for an early metal's d and 0.7 for a metal's p."}, "notes": ["Our DFT code projects the states on free atoms' orbitals, made orthogonal by Löwdin's method, and our own script averages over energy, so counts and shares are approximate.", "A shell's centre is the mean energy of the middle 80% of its filled states, over all its element's atoms, and its marks are the means around their 10% and 90% points. Its count includes its share of the bonds, so a formally empty shell has one too.", "What a shell has below the lowest energy that is counted, as in the 2s bands of N, O and F, is left out, so its count can be short.", "Energies are from the valence-band top, and states are counted down to −12 eV, or −17 for Cs 5p and Sb 5s. A shell may have gaps between its marks, so its centre is a mean and needn't be a level. Weight in a distant band can pull a mark far out, and the centre too.", "The shares of the highest filled and the lowest empty state are means over any states that are degenerate with them. Those within 0.3 eV can differ, since a flatter band nearby can outweigh that state.", "The rest of the states lies in shells that aren't named, such as most elements' outer s, or in no orbital, as between the atoms. Most metals' empty p shells aren't projected on, so their neighbours' counts and shares take in part of that weight.", "The empty d shell of Cs isn't projected on, so the other atoms' shares take in part of that weight.", "These states are calculated without spin–orbit coupling, which would split Cs 5p, Po 6p and Sb 5p.", "The remaining notes are on the crystal's structure and ground state.", "Rough estimates, from structures that learned potentials relaxed, put some other structures of this formula higher, and DFT didn't calculate them.", "Nearly all the compounds of Po from which the hull is built are copies of like elements' compounds, so a missing competing phase is likelier than usual.", "Without spin–orbit coupling, the gap in r²SCAN of a compound of Pb, Bi or Po can be far wider than the real one, as it is in PbTe and Bi₂Te₃."], "values": {"filled_shells": {"Cs 5p": {"electrons_per_atom": 6.0, "centre_eV": -5.61, "lower_mark_eV": -5.8, "upper_mark_eV": -4.6}, "Sb 5s": {"electrons_per_atom": 0.6, "centre_eV": -7.92, "lower_mark_eV": -10.1, "upper_mark_eV": -5.0}, "Sb 5p": {"electrons_per_atom": 1.1, "centre_eV": -4.55, "lower_mark_eV": -7.4, "upper_mark_eV": -2.4}, "Po 6p": {"electrons_per_atom": 1.3, "centre_eV": -4.91, "lower_mark_eV": -7.0, "upper_mark_eV": -2.7}, "O 2p": {"electrons_per_atom": 5.0, "centre_eV": -2.05, "lower_mark_eV": -5.7, "upper_mark_eV": -0.5}}, "shares_within_0.3_eV_of_the_valence_band_top_percent": {"O 2p": 98, "the rest": 2}, "shares_within_0.3_eV_of_the_conduction_band_bottom_percent": {"O 2p": 60, "Sb 5s": 8, "the rest": 31}, "shares_of_the_highest_filled_state_percent": {"O 2p": 98, "the rest": 1}, "shares_of_the_lowest_empty_state_percent": {"O 2p": 58, "Sb 5s": 9, "the rest": 33}}, "structure": {"cell": {"a": 7.326, "b": 7.551, "c": 10.5}, "sites": [["Cs", "4e", 0, 0.25, 0.6143], ["Sb", "4c", 0.25, 0.25, 0.25], ["Po", "4a", 0, 0, 0], ["O", "4e", 0, 0.25, 0.3131], ["O", "4e", 0, 0.25, 0.9194], ["O", "16j", 0.2051, 0.0583, 0.1235]], "relaxed_in": "r²SCAN", "starting_structure": "a guess, made by putting other elements into another crystal's structure, with its cell estimated from like compounds, by learned potentials and a fit to DFT's volumes"}, "ground_state": {"method": "r²SCAN", "program": "our DFT code", "energy_above_hull_meV_per_atom": 26, "magnetic_order": "none"}, "notes_on_the_results": {"notes": ["The highest energy at which Cs 5p holds most of the states is −5.41 eV, with no empty range between that and the next filled states."]}, "run_times": {"this_property": ["Our DFT code, r²SCAN single point with density of states (18 atoms, 6×6×6 k-mesh, 11×11×11 k-mesh for the density of states): 64 s on 16 vCPUs (Intel Xeon)."]}}